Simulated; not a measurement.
{"formula": "C6H7N2NaO6", "space_group": "P-1", "property": "spin–orbit splittings at the band edges", "method": {"name": "r²SCAN with spin–orbit coupling", "program": "dft", "known_error": "In our tests on 11 semiconductors with no atom heavier than tellurium, r²SCAN's split-off energies were typically 5% under the measured ones (in Carrier and Wei, arXiv:cond-mat/0403409), while its gaps are usually too narrow, and its spin splittings have had only one test against measurement (Sakano et al., arXiv:1205.3005)."}, "notes": ["The bands, and so the gap, were made self-consistent with spin–orbit coupling, with no atom moved.", "The crystal has an inversion, which with time reversal keeps every level twofold, so no band's spins are split.", "Coordinates of k are in the reciprocal axes of the conventional cell.", "The remaining notes are on the crystal's structure and ground state.", "The gap in r²SCAN+rVV10 is typically 20 to 30% too narrow, by our tests."], "values": {"r²SCAN_gap_without_the_coupling_eV": 3.11, "r²SCAN_gap_with_the_coupling_eV": 3.11, "valence_top_at": "zone-boundary point k = (0.5, 0.5, 0.5)", "conduction_bottom_at": "zone-boundary point k = (0.5, 0.5, 0.5)", "valence_spin_splitting_meV": 0, "valence_spin_splitting_coefficient_α_eV_Å": 0, "conduction_spin_splitting_meV": 0, "conduction_spin_splitting_coefficient_α_eV_Å": 0}, "structure": {"cell": {"a": 7.494, "b": 7.701, "c": 8.247, "alpha": 70.65, "beta": 71.71, "gamma": 85.95}, "sites": [["Na", "2i", 0.2235, 0.0246, 0.359], ["C", "2i", 0.1444, 0.6463, 0.2567], ["C", "2i", 0.2686, 0.3417, 0.9286], ["C", "2i", 0.3555, 0.6472, 0.1824], ["C", "2i", 0.3594, 0.8769, 0.8796], ["C", "2i", 0.3714, 0.4624, 0.7619], ["C", "2i", 0.4583, 0.7625, 0.0117], ["O", "2i", 0.0443, 0.5131, 0.2893], ["O", "2i", 0.0667, 0.8393, 0.6474], ["O", "2i", 0.0856, 0.7955, 0.2955], ["O", "2i", 0.1911, 0.8306, 0.9166], ["O", "2i", 0.257, 0.2024, 0.54], ["O", "2i", 0.4547, 1.0041, 0.7442], ["N", "2i", 0.3541, 0.2324, 0.042], ["N", "2i", 0.441, 0.5324, 0.2934], ["H", "2i", 0.0605, 0.2114, 0.6416], ["H", "2i", 0.024, 0.7129, 0.6787], ["H", "2i", 0.1091, 0.8443, 0.7478], ["H", "2i", 0.1162, 0.3338, 0.9702], ["H", "2i", 0.3189, 0.3248, 0.4689], ["H", "2i", 0.3021, 0.5557, 0.6718], ["H", "2i", 0.3339, 0.1301, 0.618]], "relaxed_in": "r²SCAN+rVV10", "starting_structure": "a measured one from the Crystallography Open Database"}, "ground_state": {"method": "r²SCAN+rVV10", "program": "dft", "energy_above_hull_meV_per_atom": 170, "magnetic_order": "none"}, "notes_on_the_results": {"notes": ["Without the coupling, neither edge is a threefold level that lies clear of the other bands, so no split-off energy is given.", "The remaining notes are on the crystal's structure and ground state.", "Its volume ends 5% smaller than in the measured structure from which it began. The calculation leaves out thermal and zero-point expansion."]}, "run_times": {"this_property": ["r²SCAN single point, 2 runs (44 atoms): 7 s (3×3×3 k-mesh) and 17 s (96 k-points) on 16 vCPUs (AMD EPYC).", "r²SCAN single point with band energies, 2 runs (44 atoms, 3×3×3 k-mesh): 7 s (bands at 7 k-points) and 17 s (bands at 78 k-points) on 16 vCPUs (AMD EPYC).", "r²SCAN+SOC single point with band energies (44 atoms, 3×3×3 k-mesh, with a search for the band edges over many further k-points): 26 s on 16 vCPUs (AMD EPYC).", "Together these used 20 vCPU-minutes."]}}